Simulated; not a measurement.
{"formula": "Sr4CoO6", "space_group": "R-3c", "property": "band gap", "method": {"name": "HSE06, without phonons or spin–orbit coupling", "program": "dft", "known_error": "In our tests on 44 magnetic insulators of 3d metals, HSE06 missed the measured gap, mostly an edge of absorption, by 0.7 eV on average, and was usually too wide."}, "notes": ["Excitations within a partly filled d shell can absorb light far below this gap.", "The remaining notes are on the crystal's structure and ground state.", "r²SCAN+U can choose the wrong magnetic order, or give one to a crystal that really has none."], "caution": "The crystal's structure or ground state is in some doubt; see the notes after the results.", "values": {"band_gap_eV": 2.75, "gap_type": "direct", "valence_top_at": "Γ", "conduction_bottom_at": "Γ", "least_direct_gap_eV": 2.75, "sizes_of_the_largest_moments_within_atomic_spheres_μB": {"Co": 1.18}}, "structure": {"cell": {"a": 9.593, "c": 11.82}, "sites": [["Sr", "6a", 0, 0, 0.25], ["Sr", "18e", 0.3703, 0, 0.25], ["Co", "6b", 0, 0, 0], ["O", "36f", 0.0244, 0.1777, 0.4048]], "relaxed_in": "r²SCAN+U (U = 2.3 eV on Co)", "starting_structure": "a guess, made by putting other elements into another crystal's structure, and relaxing or resizing it with learned potentials"}, "ground_state": {"method": "r²SCAN+U", "program": "dft", "energy_above_hull_meV_per_atom": 20, "band_gap_eV": 1.49, "magnetic_order": "ferromagnetic", "kind_of_order_is_decided_in_this_method": false}, "notes_on_the_results": {"notes": ["Both edges belong to the majority spin.", "The remaining notes are on the crystal's structure and ground state.", "The magnetic order is undecided, since the lowest states are too close to rank with confidence.", "The gap depends on the order: in r²SCAN+U and on the same k-points, another state, with opposed spins and no net moment, has a gap that is 0.12 eV wider."]}, "run_times": {"this_property": ["HSE06 single point with band energies (22 atoms, 3×3×3 k-mesh, bands at 5 k-points, spin-polarised): 1.8 min on 16 vCPUs (AMD EPYC)."]}}